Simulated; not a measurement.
{"material": "A free film of antipolar orthorhombic (Pbca) Hf0.5Zr0.5O2 with (001) faces, 6 layers of cations thick, at +3% biaxial strain, bare", "series": ["A free film of antipolar orthorhombic (Pbca) Hf0.5Zr0.5O2 with (001) faces, 6 layers of cations thick, bare. What changes is the strain.", "A free film of Hf0.5Zr0.5O2 with faces that come from the fluorite cube's {100}, 6 layers of cations thick, at +3% biaxial strain, bare. What changes is the phase and its face.", "A free film of a compound in the phase antipolar orthorhombic (Pbca) with (001) faces, 6 layers of cations thick, at +3% biaxial strain, bare. What changes is the compound."], "method": "Plane-wave PAW DFT in VASP 6.6.1, with static nuclei and a 600 eV cutoff, on a neutral periodic film of Hf12Zr12O48 with 14 Å of vacuum and a dipole correction. It was cut from the crystal's r²SCAN+rVV10 structure (indexed on a cell of 10.024, 5.238 and 5.063 Å at 90.0°, 90.0° and 90.0°), with a face of 5.395 × 10.325 Å at 90.0°. Hf and Zr fill alternate planes, which cross the film. Energies are on a 2×1 k-mesh that is shifted off Γ. Levels are on a 2×2 one with Γ, which can miss a band's edge, and so are HSE06's energies, as differences from r²SCAN+rVV10's. One-shot HSE06 is HSE06's energy and levels on r²SCAN+rVV10's orbitals, without self-consistency. There is no vibrational energy, substrate or electrode. The learned potential PET-MAD, with an electrostatic term of ours, relaxed 1392 arrangements of a face on 5 cuts of the crystal, with the inside held, and then 92 whole films. It also relaxed 21 starts made from the forms that like films take at another thickness or strain, in a smaller cell or in a like compound, or from its own with Hf and Zr exchanged. With steps from PET-MAD, r²SCAN+rVV10 relaxed 12 structures, and this is the lowest that keeps the phase. The others ended +0.06, +0.10, +0.19, +0.28, +0.38, +0.44, +0.48, +0.59, +0.61, +0.81 and -1.43 eV from it. No larger cell was searched, and no other phase unless this film or a like one fell into it. Every atom was free, with no symmetry. The other functionals' values are single points on that structure and on its crystal's. By our own marks, a film keeps its phase if at most a twentieth of its middle layers' bonds break, as few are new, and as vectors they lie within 0.35 Å of the crystal's on average. A bond that moves by over 1.2 Å counts as broken.", "known_errors": ["r²SCAN+rVV10's bare surface energies, as means over Wulff shapes, against 17 measured on oxides, nearly all by calorimetry on powders: 28% off on average (our mark is 25%), and 7 are too large in size; the changes between them are 79% off (mark 50%), and 37 of 49 go the right way. This missed our marks. The measurements disagree too: monoclinic ZrO2 has 3.45 J/m² by its heat of solution (Radha et al., 2009), and 1.93 by that of adsorbing water (Drazin and Castro, 2015).", "r²SCAN+rVV10's shifts of the outer atoms, against 18 from diffraction on TiO2, Al2O3, MgO and ZnO: 64% off on average (our mark is 40%), and 12 are too large in size; 16 of 18 have the right sign. This missed our marks.", "The crystals' ionisation energies in HSE06, one-shot or self-consistent, against 9 from photoemission on oxides and GaN: 7% off on average (our mark is 10%), and 3 are too large in size; the changes between them are 71% off (mark 50%), and 24 of 27 go the right way. This missed our marks.", "A search with twice the effort, from another seed, found a lower form, by over 0.02 J/m², in 0 of 40 bare films that keep their phase. The largest gain was 0.00 J/m², or 0% of their mean surface energy.", "The records give the forms so found, but a film with no such start may have missed as much.", "In PBEsol, Quantum ESPRESSO's energies for each area differ from VASP's by 1.1% on average, in 82 of our bare films.", "On average over the 306 of our bare Hf0.5Zr0.5O2 films that had both, one-shot HSE06 differs from self-consistent HSE06 by 0.2% in the energy for each area, +0.05 eV (+0.6%) in the ionisation energy and +0.13 eV (+2.4%) in the gap."], "doubts": ["It was cut through a plane of cations, which left at least one face grooved or stepped, with its outer plane only partly filled. Its layers here are equal groups of cations in order of their heights as cut, and one may span two planes.", "Some of these results are doubtful; see the notes after them."], "thickness_at_the_crystal's_density_nm": 1.49, "r²SCAN+rVV10_phase": "Of the 100 bonds that its middle has as cut, it has broken 0, and it has made 0 new. As vectors they lie 0.09 Å from the crystal's. The coordination there is 6.8. So it keeps its phase. It is only metastable, as another film that was found lies 1.43 eV a cell (60 meV per cation) lower in r²SCAN+rVV10, at the same lattice. Of the 84 bonds that that one's middle has as cut, it has broken 14, and it has made 0 new. As vectors they lie 0.63 Å from the crystal's. The coordination there is 6.6. So it has left its phase, as it was cut. Of the compound's crystals that we calculated, each turned and strained to fit, the nearest to its middle is monoclinic (P2₁/c), with the atoms a root-mean-square 0.18 Å off, and the next is non-polar orthorhombic (Pbcn), at 0.36 Å. That is no close fit.", "energies": {"about": "The film's energy over that of its crystal under the same strain, for the area of its two faces, so it's their mean.", "surface_energy_J_per_m2": {"r²SCAN+rVV10": 1.929, "r²SCAN": 1.672, "PBEsol": 1.531, "LDA": 1.749, "one-shot HSE06": 1.525, "spread_as_percent_of_the_main_value": 21}, "the_compound's_usual_phase": "monoclinic (P2₁/c)", "the_film's_energy_over_that_phase's_crystal_meV_per_cation": {"r²SCAN+rVV10": 670.1, "r²SCAN": 603.2, "PBEsol": 575.4, "LDA": 666.6, "one-shot HSE06": 590.9}, "its_own_crystal's_part_of_that_meV_per_cation": {"r²SCAN+rVV10": 111.3, "r²SCAN": 118.6, "PBEsol": 131.7, "LDA": 160.0, "one-shot HSE06": 149.0}}, "r²SCAN+rVV10_stress": {"about": "The film's stress beyond its crystal's, as the mean of its two faces. It's positive where a face would shrink, and x is along the cell's first axis.", "surface_stress_N_per_m": {"xx": -1.68, "yy": -0.71, "xy": -0.04}, "the_crystal's_own_GPa": {"xx": 14.53, "yy": 13.25, "xy": 0.01}}, "levels_eV": {"the_top's_vacuum_over_the_bottom's": {"r²SCAN+rVV10": 0.0, "r²SCAN": 0.0, "PBEsol": 0.0, "LDA": 0.0}, "about_the_edges": "Against the vacuum beside each face. The film's own edges are its last filled and first empty levels, wherever in the film they lie. The crystal's edges are those of the bulk, placed by the mean potential at the middle layers' cations, so they leave out surface states and confinement.", "the_film's_own_edges": {"r²SCAN+rVV10": {"top": {"ionisation_energy": 7.18, "electron_affinity": 3.41}, "bottom": {"ionisation_energy": 7.18, "electron_affinity": 3.41}, "gap": 3.77}, "one-shot HSE06": {"top": {"ionisation_energy": 7.92, "electron_affinity": 2.96}, "bottom": {"ionisation_energy": 7.92, "electron_affinity": 2.96}, "gap": 4.97}}, "the_crystal's_edges": {"r²SCAN+rVV10": {"top": {"ionisation_energy": 7.71, "electron_affinity": 3.46}, "bottom": {"ionisation_energy": 7.71, "electron_affinity": 3.46}, "gap": 4.25}, "one-shot HSE06": {"top": {"ionisation_energy": 8.45, "electron_affinity": 2.98}, "bottom": {"ionisation_energy": 8.45, "electron_affinity": 2.97}, "gap": 5.48}}}, "r²SCAN+rVV10_structure": {"about": "Coordinations are Hoppe's effective ones, with their weighted bond lengths. An anion's charge is Bader's, with its hydrogens'. A face's anions are those down to 1.2 Å under its outer layer of cations.", "space_group_within_0.05_A": "Pc", "its_cut_leaves_two_like_faces": true, "the_crystal": {"coordination": 6.9, "bond_A": 2.17, "bader_charge_e": 2.68, "anions": ["8 O on 3 cations at 2.13 Å, -1.33 e", "8 O on 4 cations at 2.21 Å, -1.34 e"]}, "layers_of_cations_from_the_top": {"coordination": [5.5, 6.6, 6.8, 6.8, 6.6, 5.5], "bond_A": [2.103, 2.162, 2.168, 2.169, 2.162, 2.103], "bader_charge_e": [2.6, 2.65, 2.67, 2.67, 2.65, 2.6]}, "each_face's_anions_and_any_foreign_ones_inside": {"top": ["2 O on 2 cations at 1.98 Å, -1.22 e", "4 O on 3 cations at 2.14 Å, -1.30 e", "2 O on 4 cations at 2.22 Å, -1.34 e"], "bottom": ["2 O on 2 cations at 1.98 Å, -1.22 e", "4 O on 3 cations at 2.14 Å, -1.30 e", "2 O on 4 cations at 2.22 Å, -1.34 e"]}, "cell_A": [[5.395, 0.0, 0.0], [0.0, 10.325, 0.0], [0.0, 0.0, 30.0]], "fractional_positions": {"O": "0.2785 0.7127 0.7670; 0.7831 0.7849 0.7670; 0.7348 0.5072 0.7092; 0.2389 0.9957 0.7089; 0.2079 0.4960 0.7062; 0.7094 0.0082 0.7060; 0.6955 0.7530 0.6849; 0.1948 0.7457 0.6846; 0.6282 0.2863 0.6486; 0.1308 0.2113 0.6476; 0.7731 0.5204 0.6244; 0.2733 0.9810 0.6238; 0.2496 0.4767 0.6234; 0.7507 0.0248 0.6228; 0.3871 0.7052 0.6021; 0.8878 0.7916 0.6003; 0.8866 0.2890 0.5638; 0.3838 0.2092 0.5629; 0.7515 0.5207 0.5419; 0.2503 0.9814 0.5414; 0.2744 0.4793 0.5411; 0.7737 0.0225 0.5407; 0.1395 0.7097 0.5196; 0.6351 0.7883 0.5184; 0.6351 0.2883 0.4816; 0.1395 0.2097 0.4804; 0.7736 0.5225 0.4593; 0.2744 0.9793 0.4589; 0.2502 0.4814 0.4586; 0.7515 0.0206 0.4581; 0.3838 0.7091 0.4370; 0.8866 0.7890 0.4362; 0.8876 0.2915 0.3997; 0.3870 0.2051 0.3979; 0.7507 0.5247 0.3772; 0.2495 0.9766 0.3766; 0.2733 0.4810 0.3762; 0.7730 0.0203 0.3756; 0.1307 0.7112 0.3524; 0.6281 0.7862 0.3514; 0.1947 0.2456 0.3154; 0.6954 0.2529 0.3151; 0.7093 0.5080 0.2940; 0.2077 0.9959 0.2938; 0.2388 0.4956 0.2911; 0.7346 0.0071 0.2908; 0.7829 0.2848 0.2330; 0.2783 0.2126 0.2330", "Zr": "0.4787 0.8419 0.7359; 0.9736 0.9128 0.6686; 0.9723 0.3917 0.6652; 0.5464 0.3796 0.5831; 0.5495 0.8737 0.5815; 0.9790 0.3854 0.5003; 0.9790 0.8854 0.4997; 0.5494 0.3736 0.4185; 0.5463 0.8795 0.4169; 0.9722 0.8916 0.3348; 0.9734 0.4127 0.3314; 0.4785 0.3418 0.2641", "Hf": "0.9778 0.6560 0.7329; 0.4724 0.5910 0.6676; 0.4730 0.1063 0.6644; 0.0469 0.1178 0.5831; 0.0494 0.6212 0.5814; 0.4784 0.1118 0.5007; 0.4784 0.6118 0.4993; 0.0493 0.1212 0.4186; 0.0468 0.6178 0.4169; 0.4729 0.6063 0.3356; 0.4722 0.0909 0.3324; 0.9776 0.1559 0.2671"}}, "notes_on_the_results": {"doubts": ["Any faces with which it leaves its phase are passed over, so its faces needn't be those that it has at other thicknesses.", "No barrier towards the lower film was calculated, so this one may only rest on a shoulder on the way there."]}, "run_times": ["a crystal's r²SCAN+rVV10 relaxation in VASP, with steps from PET-MAD, 7 runs (12 to 24 atoms): 246 to 776 s each on 16 vCPUs (AMD EPYC, Intel Xeon).", "a search of the faces with the learned potential PET-MAD, 6 runs (72 atoms): 181 to 654 s each on 16 vCPUs (AMD EPYC, Intel Xeon).", "a film's r²SCAN+rVV10 relaxation in VASP, with steps from PET-MAD, 12 runs (72 atoms): 766 to 1,701 s each on 16 vCPUs (AMD EPYC, Intel Xeon).", "relaxations with the learned potential PET-MAD, 4 runs (72 atoms): 66 to 121 s each on 8 vCPUs (AMD EPYC, Intel Xeon).", "a film's single points in VASP, in r²SCAN+rVV10, r²SCAN, PBEsol and the LDA, with Bader's charges by critic2 (72 atoms): 1,755 s on 16 vCPUs (Intel Xeon).", "a film's one-shot HSE06 single point in VASP, after one in r²SCAN+rVV10 (72 atoms): 1,439 s on 32 vCPUs (AMD EPYC).", "a crystal's single points in VASP, in r²SCAN+rVV10, r²SCAN, PBEsol and the LDA, with Bader's charges by critic2, 2 runs (24 atoms): 315 to 455 s each on 8 vCPUs (AMD EPYC, Intel Xeon).", "a crystal's one-shot HSE06 single point in VASP, after one in r²SCAN+rVV10, 3 runs (24 atoms): 251 to 407 s each on 16 vCPUs (AMD EPYC).", "a crystal's single points in VASP, in r²SCAN+rVV10, r²SCAN, PBEsol and the LDA, with Bader's charges by critic2, 2 runs (12 to 24 atoms): 322 to 362 s each on 16 vCPUs (AMD EPYC).", "a crystal's one-shot HSE06 single point in VASP, after one in r²SCAN+rVV10 (12 atoms): 210 s on 8 vCPUs (AMD EPYC)."]}